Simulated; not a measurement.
{"title": "On fluorinated monoclinic HfO₂(-111), with 18.3 F per nm², SiCl₄ hands one Cl to one Hf atom that has 2 already, and leaves with one of the surface's halogen atoms", "sort": "barrier of a ligand exchange", "process": "A model of a step in thermal atomic layer etching. Materials and reagents are varied systematically, so this pair needn't be a known or workable etch.", "equation": "F* + SiCl₄ → Cl* + SiFCl₃", "notation": "A star marks what is bound to the surface. Each gas is the one written molecule, though some would condense or form dimers, as those of Al and Ga do strongly.", "surface": "fluorinated monoclinic HfO₂(-111), with 18.3 F per nm². The reacting atom is one of the top Hf atoms, chosen for its bonds to F. Before any exchange it has 5 F and 3 O as neighbours, of which 1 F is terminal. Only paths that hand the ligand to that atom were searched. It already carries 2 Cl in place of as many of the surface's F, in the lowest form that a search with the potential and DFT's relaxations found. Before this step the metal atom has already moved 2.8 Å from its site.", "series": [{"series": "On fluorides and fluorinated surfaces, SiCl₄ hands one Cl to a metal atom that has 2 already, and leaves with one of the surface's halogen atoms", "what_changes": "the surface", "here": "fluorinated monoclinic HfO₂(-111), with 18.3 F per nm²"}, {"series": "On fluorinated monoclinic HfO₂(-111), with 18.3 F per nm², a reagent hands one Cl to one Hf atom that has 2 already, and leaves with one of the surface's halogen atoms", "what_changes": "the reagent", "here": "SiCl₄"}, {"series": "On fluorinated monoclinic HfO₂(-111), with 18.3 F per nm², SiCl₄ hands one Cl after another to one Hf atom", "what_changes": "the number that the atom has already", "here": 2}], "method": {"slab": "The slab was cut from the bulk crystal, with 3 trilayers, of which the lowest is held. Some of the top layer's O were each exchanged for two F, at places that were sought with the learned potential PET-MAD and ranked in r²SCAN+rVV10. That layer is an oxyfluoride, with about a quarter of the F below the surface. Its back has the same ending, which is held too. For this record DFT relaxed all but the 48 held atoms of the slab's 132 (Hf₃₆O₄₈Cl₂F₄₆), in a periodic cell of 11.87 by 12.09 Å at 114° (1.31 nm²) that is 27.5 Å high.", "dft": "Plane-wave PAW DFT, with a cutoff of 570 eV (around which the plane waves fade out), the Γ point alone, Gaussian smearing of 0.02 eV and a dipole correction. Each gas is one molecule in a box, at the same cutoff. Structures were converged on r²SCAN+rVV10's own forces, to 0.03 eV/Å unless a doubt says otherwise, by our optimiser, in which a learned potential only chooses the next point. Each energy is then a single point with a search for lower electronic states, magnetic ones included. The values in HSE06-D3(BJ), rev-vdW-DF2, RPBE and ωB97M-V are such single points on r²SCAN+rVV10's structures, and not those methods' own minima or saddles. RPBE has no dispersion term, so can put a state that dispersion binds, as it does a large adsorbed molecule, far too high.", "search": "Paths were searched with the potential PET-MAD (PET-MAD-S 1.6, learned from r²SCAN without spin), with D3(BJ) added. From 64 choices of reacting atoms it relaxed 195 poses with the bonds half made, tried to climb from 32 of them to saddles, and drove the bonds from 20 other starts, and found 33 paths, repeats included. The choices were of these sorts: Si goes to a terminal F that isn't bonded to that Hf atom; Si goes to a bridging F of the same Hf atom; Si goes to a bridging F that isn't bonded to that Hf atom. 3 of the lowest paths were then tried in DFT. The record gives one that runs downhill from the gas if there is one, and otherwise the lowest, preferring those without side reactions. Each saddle has a negative curvature in DFT, and was followed down on both sides. A lower path, or another reaction altogether, may exist. Where a path's products lie above its saddle, it was ranked mostly by their energy in the potential. The chosen path began with the reagent's centre already on the anion, so DFT also sought the way there, by drawing that bond apart. The potential also searched for deeper bound states, from about 30 starts in which the ligand had already passed. In r²SCAN+rVV10, none had a rise to the products over 0.1 eV above the path's largest.", "zero_point_terms": "They are harmonic, from the vibrations of 13 atoms at and around the reacting bonds, with all the others held.", "warnings": "The optimiser's points go through the program's interface for dynamics, which can warn of a trajectory's energy whenever the search jumps to an unrelated structure. A real change of electronic state at a given structure shows against its single point, and is then listed as a doubt."}, "known_errors": ["This sort missed our check against the temperatures at which chlorosilanes begin to exchange Cl for F on fluoride powders, which tests only an order. Over 14 cases, the path's highest point over the free reagent in r²SCAN+rVV10 put 16 of 22 like pairs (73%) in the measured order, where the mark was 75% and chance gives 50%. No other reagent or sort of surface was tested. Si(CH₃)₄, which doesn't react, lay above SiCl₄ on 5 of the 5 fluorides that have both values, where the mark was 5 of 6. No single step's measured barrier was found.", "A search with twice the effort and another seed led DFT to a highest saddle or a product over 0.1 eV lower in 8 of 28 repeated cases (by up to 1.19 eV), and to another sort of outcome in 3. On bare oxides alone, it found a lower one in 4 of 7. A finer k-mesh changed 14 cases' energies by 0.003 eV on average (0.4% of their mean size), and by at most 0.01.", "Molecules and crystals passed our check of the changes between like cases, against measured or tabulated enthalpies, which include the vibrations that these energies lack. r²SCAN+rVV10's mean errors, with their shares of the enthalpies' mean size, were 0.17 eV (5%) for 19 sublimations of halides, 0.10 eV (9%) for 13 gaseous dimers and adducts, 0.31 eV (33%) for 9 gas reactions that each exchange two to four F for Cl (half of it from InF₃ alone) and 0.33 eV (35%) for 4 reactions that form gaseous acetylacetonates. In the first two groups its values mostly lie above the enthalpies. On r²SCAN+rVV10's structures the four shares were 4, 8, 50 and 52% in HSE06-D3(BJ); 11, 10, 39 and 46% in rev-vdW-DF2; 43, 42, 41 and 53% in RPBE; 4, 5, 35 and 24% in ωB97M-V.", "Energies are electronic ones, extrapolated to no smearing, with no zero-point, thermal or entropy terms and no spin–orbit coupling. They hold for this slab and coverage, and the slab's size wasn't varied for this case."], "doubts": ["Some of these results are doubtful; see the notes after them."], "reacting_bonds": {"site_and_mechanism": "Si goes to a bridging F of the same Hf atom", "bonds_to_form": ["Cl137–Hf112", "Si133–F126"], "bonds_to_break": ["Si133–Cl137"], "bonds_free_to_break_or_stay": ["F126–Hf107", "F126–Hf112"]}, "outcome": "One saddle was found on the path.", "values": [{"quantity": "barrier", "definition": "The energy of the saddle less that of the adsorbed complex. The path itself starts 0.91 eV above the latter, and no barrier between those two was calculated.", "eV": {"r²SCAN+rVV10": 1.08, "HSE06-D3(BJ)": 1.09, "rev-vdW-DF2": 1.0, "RPBE": 1.03, "ωB97M-V": 1.16}, "agreement": "The slab's 4 methods with dispersion span 0.16 eV, or 15% of r²SCAN+rVV10's value.", "zero_point_term_to_add_eV": {"r²SCAN+rVV10": 0.0}}, {"quantity": "saddle's energy from the gas", "definition": "The energy of the saddle less that of the reactants apart. It's negative where the saddle lies below the gas's level.", "eV": {"r²SCAN+rVV10": 0.47, "HSE06-D3(BJ)": 0.44, "rev-vdW-DF2": 0.63, "RPBE": 1.84, "ωB97M-V": 0.45}, "agreement": "The slab's 4 methods with dispersion agree on the sign, and span 0.19 eV, or 40% of r²SCAN+rVV10's value. RPBE, without dispersion, has the same sign as r²SCAN+rVV10.", "zero_point_term_to_add_eV": {"r²SCAN+rVV10": 0.02}}, {"quantity": "reverse barrier", "definition": "The energy of the saddle less that of the path's end.", "eV": {"r²SCAN+rVV10": 1.45, "HSE06-D3(BJ)": 1.46, "rev-vdW-DF2": 1.39, "RPBE": 1.5, "ωB97M-V": 1.52}, "agreement": "The slab's 4 methods with dispersion span 0.13 eV, or 9% of r²SCAN+rVV10's value.", "zero_point_term_to_add_eV": {"r²SCAN+rVV10": 0.0}}, {"quantity": "largest rise", "definition": "Each method's own largest rise from one state to a later one, between the reactants and the products, among the states that it calculated. In r²SCAN+rVV10 it's from the adsorbed complex to the saddle.", "eV": {"r²SCAN+rVV10": 1.08, "HSE06-D3(BJ)": 1.09, "rev-vdW-DF2": 1.0, "RPBE": 1.84, "ωB97M-V": 1.16}, "agreement": "The slab's 4 methods with dispersion span 0.16 eV, or 15% of r²SCAN+rVV10's value.", "zero_point_term_to_add_eV": {"r²SCAN+rVV10": 0.0}}, {"quantity": "adsorption energy", "definition": "The energy of the adsorbed complex less that of the reactants apart. It's negative where the gas binds, before it reacts. Only places near the reacting sites were searched.", "eV": {"r²SCAN+rVV10": -0.61, "HSE06-D3(BJ)": -0.65, "rev-vdW-DF2": -0.37, "RPBE": 0.82, "ωB97M-V": -0.71}, "agreement": "The slab's 4 methods with dispersion agree on the sign, and span 0.34 eV, or 56% of r²SCAN+rVV10's value. RPBE, without dispersion, has the opposite sign to r²SCAN+rVV10.", "zero_point_term_to_add_eV": {"r²SCAN+rVV10": 0.02}}, {"quantity": "reaction energy", "definition": "The energy of the products apart less that of the reactants apart. It's negative where the step releases energy. The surface after was relaxed from this path's end, and may not be in its lowest form.", "eV": {"r²SCAN+rVV10": -0.09, "HSE06-D3(BJ)": -0.06, "rev-vdW-DF2": -0.05, "RPBE": 0.14, "ωB97M-V": -0.17}, "agreement": "The slab's 4 methods with dispersion agree on the sign, and span 0.12 eV. RPBE, without dispersion, has the opposite sign to r²SCAN+rVV10.", "zero_point_term_to_add_eV": {"r²SCAN+rVV10": 0.0}}, {"quantity": "reaction energy before anything leaves", "definition": "The energy of the path's end less that of the reactants apart.", "eV": {"r²SCAN+rVV10": -0.98, "HSE06-D3(BJ)": -1.02, "rev-vdW-DF2": -0.76, "RPBE": 0.35, "ωB97M-V": -1.08}, "agreement": "The slab's 4 methods with dispersion agree on the sign, and span 0.32 eV, or 33% of r²SCAN+rVV10's value. RPBE, without dispersion, has the opposite sign to r²SCAN+rVV10.", "zero_point_term_to_add_eV": {"r²SCAN+rVV10": 0.02}}, {"quantity": "desorption energy of what leaves", "definition": "The energy of the products apart less that of the path's end. It includes the surface's relaxation afterwards, and no barrier to it was searched for.", "eV": {"r²SCAN+rVV10": 0.88, "HSE06-D3(BJ)": 0.95, "rev-vdW-DF2": 0.71, "RPBE": -0.21, "ωB97M-V": 0.91}, "agreement": "The slab's 4 methods with dispersion agree on the sign, and span 0.24 eV, or 27% of r²SCAN+rVV10's value. RPBE, without dispersion, has the opposite sign to r²SCAN+rVV10.", "zero_point_term_to_add_eV": {"r²SCAN+rVV10": -0.02}}, {"quantity": "reaction energy once the surface has settled", "definition": "The same equation's energy, with the surface after in the lowest form that a separate search found for the ligand on that atom. It was relaxed by DFT, at a cutoff of 570 eV throughout, and no path to it was calculated. This record's doubts don't cover that form.", "eV": {"r²SCAN+rVV10": -0.36, "rev-vdW-DF2": -0.31, "RPBE": -0.15, "HSE06-D3(BJ)": -0.39, "ωB97M-V": -0.36}, "agreement": "The slab's 4 methods with dispersion agree on the sign, and span 0.08 eV, or 22% of r²SCAN+rVV10's value. RPBE, without dispersion, has the same sign as r²SCAN+rVV10."}], "rate_constants": {"about": "log₁₀ of rates in s⁻¹ over one saddle at one site, by harmonic transition-state theory. Each takes its method's energies, and r²SCAN+rVV10's quantum vibrations of the atoms that the zero-point terms cover, with those under 50 cm⁻¹ raised to that. The spread is that of the methods with dispersion. It isn't the whole error, since tunnelling, other paths, anharmonic motion and the other atoms' entropy are left out. None is given where a barrier is too low for the theory, or from a molecule that the method binds by under 3kT. They haven't been checked against measurements, and aren't rates of growth or etching.", "tables": [{"of": "From the gas over the saddle. It's for a free site and an ideal gas at 1 Torr, and holds while adsorbed molecules mostly desorb again. None is given where they would mostly fill the site.", "rates": [{"celsius": 150, "log10_per_second": {"r²SCAN+rVV10": -5.9, "HSE06-D3(BJ)": -5.6, "rev-vdW-DF2": -7.8, "RPBE": -22.2, "ωB97M-V": -5.6}, "spread_in_decades": 2.2}, {"celsius": 250, "log10_per_second": {"r²SCAN+rVV10": -4.7, "HSE06-D3(BJ)": -4.4, "rev-vdW-DF2": -6.2, "RPBE": -17.9, "ωB97M-V": -4.4}, "spread_in_decades": 1.8}, {"celsius": 350, "log10_per_second": {"r²SCAN+rVV10": -3.8, "HSE06-D3(BJ)": -3.6, "rev-vdW-DF2": -5.1, "RPBE": -14.9, "ωB97M-V": -3.6}, "spread_in_decades": 1.5}]}, {"of": "From the adsorbed complex over the saddle. The molecule can desorb instead, so this doesn't rank gases by how readily they react.", "rates": [{"celsius": 150, "log10_per_second": {"r²SCAN+rVV10": -1.3, "HSE06-D3(BJ)": -1.4, "rev-vdW-DF2": -0.2, "RPBE": null, "ωB97M-V": -2.2}, "spread_in_decades": 2.0}, {"celsius": 250, "log10_per_second": {"r²SCAN+rVV10": 1.2, "HSE06-D3(BJ)": 1.1, "rev-vdW-DF2": 2.0, "RPBE": null, "ωB97M-V": 0.5}, "spread_in_decades": 1.5}, {"celsius": 350, "log10_per_second": {"r²SCAN+rVV10": 2.9, "HSE06-D3(BJ)": 2.8, "rev-vdW-DF2": 3.6, "RPBE": null, "ωB97M-V": 2.3}, "spread_in_decades": 1.3}]}, {"of": "Backwards from the path's end over the saddle. The molecule can desorb instead, so this doesn't rank gases by how readily they react.", "rates": [{"celsius": 150, "log10_per_second": {"r²SCAN+rVV10": -6.2, "HSE06-D3(BJ)": -6.3, "rev-vdW-DF2": -5.4, "RPBE": null, "ωB97M-V": -7.1}, "spread_in_decades": 1.7}, {"celsius": 250, "log10_per_second": {"r²SCAN+rVV10": -2.9, "HSE06-D3(BJ)": -3.0, "rev-vdW-DF2": -2.3, "RPBE": null, "ωB97M-V": -3.6}, "spread_in_decades": 1.3}, {"celsius": 350, "log10_per_second": {"r²SCAN+rVV10": -0.7, "HSE06-D3(BJ)": -0.8, "rev-vdW-DF2": -0.2, "RPBE": null, "ωB97M-V": -1.3}, "spread_in_decades": 1.1}]}]}, "notes": ["The bond Si133–F126 is already made at the path's start, so the reagent is chemically bound there. A rough scan in DFT found no higher saddle on the way into that adduct."], "states": {"about": "All of these are r²SCAN+rVV10's, unless a key names another method. An atom's number is its place in the cell, and a bonded neighbour is any atom within about 1.3 times the sum of the covalent radii, which at a saddle can be a mere contact. Energies count from the surface before the step, with any arriving gas far away. An imaginary wavenumber is from DFT's curvature along a direction that the optimiser's model gave, so its size is a lower limit. A slab's gap and edges are those of the whole thin slab at its k-points, surface states and underside included, so they aren't the material's own. Where a molecule has no bound empty level, its LUMO is a state of its box. The dipole is the whole cell's, and is positive where its positive end is on top.", "in_order": [{"state": "the surface before the step", "is": "a minimum", "lengths_Å": {"F126–Hf107": 2.11, "F126–Hf112": 2.17}, "bonded_neighbours_Å": {"Hf107": "O109 2.03, O89 2.08, O91 2.15, O79 2.18, F126 2.11, F121 2.15, F100 2.20, F95 2.26", "Hf112": "F124 2.06, F121 2.10, F126 2.17, O109 2.21, Cl132 2.31, Cl131 2.31", "F126": "Hf107 2.11, Hf112 2.17"}, "bader_charges_e": {"Hf107": 2.79, "Hf112": 2.65, "F126": -0.76}, "gap_eV": {"r²SCAN+rVV10": 4.09, "HSE06-D3(BJ)": 5.01}, "band_edges_from_the_vacuum_eV": {"r²SCAN+rVV10": {"highest_filled": -8.73, "lowest_empty": -4.64}, "HSE06-D3(BJ)": {"highest_filled": -9.36, "lowest_empty": -4.34}}, "dipole_e_Å": -0.09}, {"state": "the arriving gas", "is": "a molecule of SiCl₄", "lengths_Å": {"Si133–Cl137": 2.02}, "bonded_neighbours_Å": {"Si133": "Cl137 2.02, Cl134 2.02, Cl135 2.02, Cl136 2.02", "Cl137": "Si133 2.02"}, "bader_charges_e": {"Si133": 3.03, "Cl137": -0.76}, "homo_lumo_gap_eV": {"r²SCAN+rVV10": 7.08, "HSE06-D3(BJ)": 7.89}}, {"state": "the adsorbed complex", "is": "a minimum off the path, the lowest that was found with the gas whole, which may lie at another site", "energy_eV": -0.61, "lengths_Å": {"Si133–Cl137": 2.09, "Cl137–Hf106": 2.96, "Cl137–F127": 2.91}, "bonded_neighbours_Å": {"Hf106": "F120 2.07, F127 2.18, O88 2.10, O93 2.13, O86 2.14, O111 2.16, O80 2.17, Cl137 2.96", "F127": "Hf106 2.18, Hf113 2.25, Hf104 2.38", "Si133": "Cl134 2.00, Cl135 2.01, Cl136 2.01, Cl137 2.09", "Cl137": "Si133 2.09, Hf106 2.96"}, "bader_charges_e": {"Hf106": 2.76, "F127": -0.81, "Si133": 3.02, "Cl137": -0.74, "sum over the atoms from the gas": 0.08}, "gap_eV": {"r²SCAN+rVV10": 4.28, "HSE06-D3(BJ)": 5.23}, "dipole_e_Å": 0.42, "other_bonds_since_the_reactants": "Hf106–Cl137 and Hf114–F120 formed"}, {"state": "the path's start", "is": "a minimum", "energy_eV": 0.3, "lengths_Å": {"Cl137–Hf112": 2.65, "Si133–F126": 1.87, "Si133–Cl137": 2.15, "F126–Hf107": 3.21, "F126–Hf112": 2.21}, "other_bonds_since_the_reactants": "Hf106–F130 and Hf114–Cl134 formed"}, {"state": "the saddle", "is": "a saddle", "energy_eV": 0.47, "lengths_Å": {"Cl137–Hf112": 2.53, "Si133–F126": 1.7, "Si133–Cl137": 2.41, "F126–Hf107": 3.9, "F126–Hf112": 2.3}, "angles_deg": {"Si133–Cl137–Hf112": 92, "F126–Hf112–Cl137": 65, "Cl137–Si133–F126": 77, "Hf107–F126–Si133": 124, "Hf112–F126–Si133": 125}, "imaginary_wavenumber_per_cm": 51, "bonded_neighbours_Å": {"Hf107": "F121 1.99, F100 2.21, F95 2.25, O109 2.02, O89 2.02, O91 2.11, O79 2.19", "Hf112": "F124 2.15, F126 2.30, F121 2.30, O109 2.25, Cl131 2.31, Cl132 2.33, Cl137 2.53", "F126": "Si133 1.70, Hf112 2.30", "Si133": "F126 1.70, Cl135 2.04, Cl136 2.06, Cl134 2.12, Cl137 2.41", "Cl137": "Si133 2.41, Hf112 2.53"}, "bader_charges_e": {"Hf107": 2.76, "Hf112": 2.61, "F126": -0.87, "Si133": 3.04, "Cl137": -0.63}, "gap_eV": {"r²SCAN+rVV10": 3.82, "HSE06-D3(BJ)": 4.79}, "dipole_e_Å": 0.1, "other_bonds_since_the_reactants": "Hf106–F130 and Hf114–Cl134 formed"}, {"state": "the path's end", "is": "a minimum", "energy_eV": -0.98, "lengths_Å": {"Cl137–Hf112": 2.35, "Si133–F126": 1.56, "Si133–Cl137": 4.31, "F126–Hf107": 5.78, "F126–Hf112": 5.69}, "bonded_neighbours_Å": {"Hf107": "F121 1.89, F100 2.26, F95 2.39, O89 2.01, O109 2.04, O91 2.16, O79 2.28", "Hf112": "F124 2.16, F101 2.21, O109 2.25, Cl131 2.32, Cl132 2.33, Cl137 2.35", "F126": "Si133 1.56", "Si133": "F126 1.56, Cl135 1.99, Cl136 2.00, Cl134 2.08", "Cl137": "Hf112 2.35"}, "bader_charges_e": {"Hf107": 2.75, "Hf112": 2.59, "F126": -0.85, "Si133": 3.13, "Cl137": -0.63}, "gap_eV": {"r²SCAN+rVV10": 3.93, "HSE06-D3(BJ)": 4.86}, "dipole_e_Å": 0.33, "other_bonds_since_the_reactants": "F101–Hf112, Hf106–F130 and Hf114–Cl134 formed, and Hf112–F121 parted"}, {"state": "the surface after the step", "is": "a minimum", "lengths_Å": {"Cl137–Hf112": 2.34}, "bonded_neighbours_Å": {"Hf107": "F121 1.89, F100 2.26, F95 2.42, O89 2.01, O109 2.03, O91 2.17, O79 2.28", "Hf112": "F124 2.17, F101 2.23, O109 2.28, Cl132 2.32, Cl131 2.32, Cl137 2.34", "Cl137": "Hf112 2.34"}, "bader_charges_e": {"Hf107": 2.75, "Hf112": 2.58, "Cl137": -0.62}, "gap_eV": {"r²SCAN+rVV10": 3.77, "HSE06-D3(BJ)": 4.69}, "band_edges_from_the_vacuum_eV": {"r²SCAN+rVV10": {"highest_filled": -8.49, "lowest_empty": -4.72}, "HSE06-D3(BJ)": {"highest_filled": -9.1, "lowest_empty": -4.41}}, "dipole_e_Å": -0.13, "other_bonds_since_the_reactants": "F101–Hf112 and Hf106–F130 formed, and Hf112–F121 parted"}, {"state": "the leaving gas", "is": "a molecule of SiCl₃F", "lengths_Å": {"Si133–F126": 1.57}, "bonded_neighbours_Å": {"F126": "Si133 1.57", "Si133": "F126 1.57, Cl134 2.01, Cl136 2.01, Cl135 2.01"}, "bader_charges_e": {"F126": -0.86, "Si133": 3.14}, "homo_lumo_gap_eV": {"r²SCAN+rVV10": 7.46, "HSE06-D3(BJ)": 8.19}}]}, "structures": {"about": "Positions in Å of the reacting groups and the atoms that hold them, with the vacuum along +z. The minima and saddles are r²SCAN+rVV10's. The slab is periodic in its plane, so two bonded atoms may be printed a cell apart.", "the path's start": "F101 0.71 2.19 15.92; Hf107 -4.13 2.03 14.43; O109 -2.35 1.49 15.21; Hf112 -2.46 1.54 17.38; Hf114 -7.58 -0.42 14.98; F121 -4.19 2.69 16.32; F124 -1.50 -0.24 16.67; F126 -4.27 0.30 17.13; Cl131 -1.54 3.65 17.56; Cl132 -1.38 0.74 19.29; Si133 -5.28 0.05 18.68; Cl134 -7.10 0.31 17.56; Cl135 -6.30 -0.01 20.48; Cl136 -4.42 -1.79 18.75; Cl137 -4.38 1.94 19.16", "the saddle": "F101 0.70 2.21 15.92; Hf107 -4.13 1.99 14.42; O109 -2.37 1.47 15.25; Hf112 -2.53 1.44 17.48; Hf114 -7.59 -0.41 14.98; F121 -4.42 2.16 16.38; F124 -1.53 -0.30 16.69; F126 -4.06 -0.27 17.59; Cl131 -1.79 3.63 17.52; Cl132 -1.24 0.78 19.30; Si133 -5.34 -0.37 18.71; Cl134 -7.04 0.39 17.68; Cl135 -5.80 -0.36 20.70; Cl136 -5.46 -2.41 18.43; Cl137 -4.41 1.81 19.14", "the path's end": "F101 0.46 2.04 15.90; Hf107 -4.03 2.06 14.51; O109 -2.21 1.49 15.24; Hf112 -1.23 1.62 17.26; Hf114 -7.59 -0.36 14.94; F121 -4.37 2.90 16.17; F124 -0.93 -0.37 16.47; F126 -5.55 -1.87 18.45; Cl131 -1.47 3.90 17.61; Cl132 0.36 1.09 18.88; Si133 -6.95 -1.27 18.81; Cl134 -7.18 0.44 17.64; Cl135 -7.00 -0.67 20.71; Cl136 -8.40 -2.56 18.35; Cl137 -3.20 0.78 18.21"}, "notes_on_the_results": {"doubts": ["The path's start lies 0.91 eV above the adsorbed complex. No path up to it was converged, so a higher saddle may lie there.", "By the surface after the step, Hf106–F130 formed too. The equation doesn't show that, and the energies include it.", "At the path's start F130 has already moved 1.8 Å, and bonded to a new metal atom. That move's saddle wasn't sought, and may be the higher one.", "In the adsorbed complex, from which the barrier counts, the gas is bonded to Hf106 and not to the reacting site. It binds there by 0.61 eV in r²SCAN+rVV10, so much of that value may be its release, and not the reaction's own barrier."]}, "run_times": ["search for low forms with the learned potential PET-MAD and D3(BJ), 3 runs (132 atoms): 1,632 to 2,931 s each on 16 vCPUs (AMD EPYC).", "r²SCAN+rVV10 relaxation, with the learned potential PET-MAD choosing the steps, 14 runs (132 to 137 atoms): 49 to 250 s each on 16 vCPUs (AMD EPYC, Intel Xeon).", "r²SCAN+rVV10 single point, with a search for lower electronic states, 17 runs (132 to 137 atoms): 123 to 476 s each on 16 vCPUs (AMD EPYC, Intel Xeon, Intel Xeon 6975P-C).", "search for a molecule's low forms with the learned potential OrbMol-v2, 2 runs (5 atoms): 13 to 18 s each on 8 vCPUs (AMD EPYC).", "search for the step's paths with the learned potential PET-MAD and D3(BJ) (137 atoms): 7,320 s on 16 vCPUs (AMD EPYC).", "r²SCAN+rVV10 relaxation of a molecule in the DFT code, with the learned potential PET-MAD choosing the steps, 3 runs (5 atoms): 16 to 29 s each on 8 vCPUs (AMD EPYC).", "r²SCAN+rVV10 single point of a molecule in the DFT code, with a search for lower electronic states, 5 runs (5 atoms): 22 to 35 s each on 8 vCPUs (AMD EPYC).", "r²SCAN+rVV10 search for saddles and their ends in the DFT code, with the learned potential PET-MAD choosing the steps, 2 runs (137 atoms): 477 to 836 s each on 16 vCPUs (AMD EPYC, Intel Xeon).", "rev-vdW-DF2 single point of a molecule in the DFT code, with a search for lower electronic states, 4 runs (5 atoms): 15 to 26 s each on 8 vCPUs (AMD EPYC).", "RPBE single point of a molecule in the DFT code, with a search for lower electronic states, 4 runs (5 atoms): 8 to 12 s each on 8 vCPUs (AMD EPYC).", "HSE06-D3(BJ) single point of a molecule in the DFT code, with a search for lower electronic states, 4 runs (5 atoms): 16 to 29 s each on 8 vCPUs (AMD EPYC).", "ωB97M-V single point of a molecule in the DFT code, with a search for lower electronic states, 4 runs (5 atoms): 55 to 99 s each on 8 vCPUs (AMD EPYC).", "rev-vdW-DF2 single point, with a search for lower electronic states, 4 runs (132 atoms): 74 to 126 s each on 16 vCPUs (AMD EPYC, Intel Xeon).", "RPBE single point, with a search for lower electronic states, 4 runs (132 atoms): 55 to 87 s each on 16 vCPUs (AMD EPYC, Intel Xeon).", "HSE06-D3(BJ) single point, with a search for lower electronic states (132 atoms): 779 s on 16 vCPUs (AMD EPYC).", "ωB97M-V single point, with a search for lower electronic states (132 atoms): 4,809 s on 16 vCPUs (Intel Xeon).", "rev-vdW-DF2 single points on 4 structures in the DFT code, with a search for lower electronic states (137 atoms): 244 s on 16 vCPUs (AMD EPYC).", "RPBE single points on 4 structures in the DFT code, with a search for lower electronic states (137 atoms): 484 s on 16 vCPUs (AMD EPYC).", "HSE06-D3(BJ) single points on 4 structures in the DFT code, with a search for lower electronic states (137 atoms): 93 s on one H100.", "ωB97M-V single points on 4 structures in the DFT code, with a search for lower electronic states (137 atoms): 292 s on one H100.", "r²SCAN+rVV10 force constants by finite differences in the DFT code, 5 runs (132 to 137 atoms): 998 to 1,686 s each on 16 vCPUs (AMD EPYC, Intel Xeon).", "r²SCAN+rVV10 force constants by finite differences in the DFT code, 2 runs (5 atoms): 74 to 100 s each on 8 vCPUs (AMD EPYC).", "search for bound states with the learned potential PET-MAD and D3(BJ) (137 atoms): 370 s on 16 vCPUs (Intel Xeon).", "HSE06-D3(BJ) single point, with a search for lower electronic states, 2 runs (132 atoms): 24 s each on one H200.", "ωB97M-V single point, with a search for lower electronic states, 3 runs (132 atoms): 54 to 68 s each on one H200.", "HSE06-D3(BJ) single point, with a search for lower electronic states (132 atoms): 28 s on one H100.", "r²SCAN+rVV10 relaxation of a molecule in the DFT code, with the learned potential OrbMol-v2 choosing the steps, 2 runs (5 atoms): 16 to 17 s each on 16 vCPUs (AMD EPYC)."]}